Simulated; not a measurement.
{"formula": "K2CeO3", "space_group": "C2/m", "property": "refractive index and optical absorption", "method": {"name": "r²SCAN by independent particles, moved to HSE06's gap, without excitons, local fields, phonons or spin–orbit coupling", "program": "dft", "known_error": "In our tests on 54 crystals with direct gaps over 1.2 eV, it missed the refractive index measured below the gap by 3% on average, while Abbe numbers were about a quarter too high, and absorption near the edge was often only half the measured."}, "notes": ["r²SCAN misplaces the f levels of Ce, so the transitions from or to them are unreliable.", "The onsets share the error of HSE06's gap. In our three tests on gaps that end in an empty f level, HSE06 without spin–orbit coupling lay 0 to 1.1 eV above the measured optical gap.", "The remaining notes are on the crystal's structure and ground state.", "The gap in r²SCAN is typically 20 to 30% too narrow, by our tests."], "caution": "Some of these results are doubtful; see the notes after them.", "values": {"refractive_index_at_long_wavelengths": 1.86, "electronic_permittivity": 3.45, "refractive_index_at_589_nm": 1.91, "refractive_index_at_589_nm_by_polarisation": {"perpendicular to the ab plane": 1.83, "along b": 1.94, "along a": 1.95}, "birefringence_at_long_wavelengths": 0.099, "birefringence_at_589_nm": 0.117, "abbe_number": 24, "onset_of_direct_absorption_at_1_per_μm_eV": 4.39, "onset_above_band_gap_eV": 0.2, "onset_of_direct_absorption_at_10_per_μm_eV": 4.52, "direct_absorption_at_589_nm_per_μm": 0, "efficiency_of_an_ideal_solar_cell_0.5_μm_thick_by_direct_absorption_percent": 0.0}, "structure": {"cell": {"a": 6.267, "b": 10.814, "c": 6.565, "beta": 109}, "sites": [["K", "2a", 0, 0, 0], ["K", "2d", 0, 0.5, 0.5], ["K", "4g", 0, 0.344, 0], ["Ce", "4h", 0, 0.1673, 0.5], ["O", "4i", 0.1818, 0, 0.6942], ["O", "8j", 0.2397, 0.1931, 0.3047]], "relaxed_in": "r²SCAN", "starting_structure": "a calculated one, made by putting other elements into a structure from the Materials Project or the Crystallography Open Database and relaxing it with the learned potential PET-OMat"}, "ground_state": {"method": "r²SCAN", "program": "dft", "energy_above_hull_meV_per_atom": 0, "magnetic_order": "none"}, "notes_on_the_results": {"notes": ["Every transition is moved up by 1.59 eV, which makes the least direct gap 4.21 eV, as in HSE06. That is also its band gap, to within 0.02 eV.", "The transition across r²SCAN's least direct gap, at Γ, is forbidden or nearly so: its Kane energy 2|p|²/m is under 0.01 eV. The first transition at that point whose mean Kane energy is 1 eV or more lies 1.60 eV higher.", "Some polarisation reaches 1 per μm at 4.37 eV, and at 4.47 eV all of them do, a spread of 0.10 eV. The first polarisation lies along b and the last perpendicular to the ab plane, 90° apart.", "Up to 11 eV, the mean ε₂, smoothed by 0.1 eV, has peaks of 3.3 at 4.7 eV, 3.1 at 6.0 eV, 2.3 at 7.2 eV and 3.0 at 9.7 eV.", "Spin–orbit coupling, which is left out, narrows the band gap by 0.07 eV, and may move the onsets by as much."]}, "run_times": {"this_property": ["HSE06 single point with band energies (12 atoms, 45 k-points, bands at 5 k-points): 48 s on 16 vCPUs (Intel Xeon 6975P-C).", "r²SCAN single point with independent-particle optics (12 atoms, 84 k-points, 115 bands, k·p interpolation between the k-points): 59 s on 4 vCPUs (Intel Xeon).", "r²SCAN single point with independent-particle optics (12 atoms, 84 k-points, 1 k-point for the optics, 45 empty bands): 21 s on 4 vCPUs (Intel Xeon).", "Together these used 18 vCPU-minutes."]}}